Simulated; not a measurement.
{"formula": "CdSnCl4", "space_group": "P2/m", "property": "refractive index and optical absorption", "method": {"name": "r²SCAN+rVV10 by independent particles, moved to HSE06's gap, without excitons, local fields, phonons or spin–orbit coupling", "program": "dft", "known_error": "In our tests on 54 crystals with direct gaps over 1.2 eV, it missed the refractive index measured below the gap by 3% on average, while Abbe numbers were about a quarter too high, and absorption near the edge was often only half the measured."}, "notes": ["Local fields would lower the index and the absorption most for light polarised perpendicular to its layers. In our tests on four layered semiconductors, that index less the one within the layers was 0.2 to 0.6 too high, so a large birefringence may be half the real one, and a small one many times too small or of the wrong sign.", "The onsets share the error of HSE06's gap. In our tests on 31 oxides and halides of Zn, Cd, Ga, In, Ge, Sn or Sb, HSE06's gap was nearly always narrower than the measured one, by 0.55 eV on average.", "Coordinates of k are in the reciprocal axes of the conventional cell.", "The remaining notes are on the crystal's structure and ground state.", "The gap of a halide in r²SCAN+rVV10 is typically 25 to 35% too narrow, by our tests."], "values": {"refractive_index_at_long_wavelengths": 2.01, "electronic_permittivity": 4.05, "refractive_index_at_589_nm": 2.08, "refractive_index_at_589_nm_by_polarisation": {"nearly perpendicular to the bc plane": 2.02, "along b": 2.1, "at 6° from c": 2.13}, "birefringence_at_long_wavelengths": 0.106, "birefringence_at_589_nm": 0.112, "abbe_number": 20, "onset_of_direct_absorption_at_1_per_μm_eV": 4.03, "onset_above_band_gap_eV": 0.3, "onset_of_direct_absorption_at_10_per_μm_eV": 4.35, "direct_absorption_at_589_nm_per_μm": 0, "efficiency_of_an_ideal_solar_cell_0.5_μm_thick_by_direct_absorption_percent": 0.0}, "structure": {"cell": {"a": 5.785, "b": 3.96, "c": 7.096, "beta": 91.62}, "sites": [["Cd", "1a", 0, 0, 0], ["Sn", "1f", 0, 0.5, 0.5], ["Cl", "2m", 0.2616, 0, 0.3126], ["Cl", "2n", 0.2436, 0.5, 0.8544]], "relaxed_in": "r²SCAN+rVV10", "starting_structure": "a calculated one from the Alexandria database"}, "ground_state": {"method": "r²SCAN+rVV10", "program": "dft", "energy_above_hull_meV_per_atom": 63, "magnetic_order": "none"}, "notes_on_the_results": {"notes": ["Every transition is moved up by 0.63 eV, which makes the least direct gap 4.01 eV, as in HSE06. The band gap in HSE06 is 3.73 eV, and without phonons nothing is absorbed between the two.", "The transition across r²SCAN+rVV10's least direct gap, at the zone-boundary point k = (0.5, 0, 0), is weak: its Kane energy 2|p|²/m is 0.58 eV, as a mean over polarisations. The first transition at that point whose mean Kane energy is 1 eV or more lies 1.27 eV higher.", "Some polarisation reaches 1 per μm at 4.01 eV, and at 4.32 eV all of them do, a spread of 0.31 eV. The first polarisation lies along a and the last along b, 90° apart.", "Up to 11 eV, the mean ε₂, smoothed by 0.1 eV, has peaks of 3.3 at 4.6 eV, 3.7 at 5.1 eV and 6.4 at 6.6 eV."]}, "run_times": {"this_property": ["HSE06 single point with band energies (6 atoms, 32 k-points, bands at 7 k-points): 10 s on 16 vCPUs (Intel Xeon).", "r²SCAN+rVV10 single point with independent-particle optics (6 atoms, 96 k-points, 61 bands, k·p interpolation between the k-points): 37 s on 4 vCPUs (Intel Xeon).", "r²SCAN+rVV10 single point with independent-particle optics (6 atoms, 96 k-points, 1 k-point for the optics, 14 empty bands): 19 s on 4 vCPUs (Intel Xeon).", "Together these used 6.4 vCPU-minutes."]}}